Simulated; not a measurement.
{"formula": "TlInPaCl6", "space_group": "P-31c", "property": "band gap", "method": {"name": "HSE06, without phonons or spin–orbit coupling", "program": "dft", "known_error": "We have no test on such magnets, and in our tests on four magnetic dioxides of actinides HSE06 missed the measured gap by 0.3 eV on average."}, "notes": ["Spin–orbit coupling, which is left out, splits a partly filled f shell, and may change this gap markedly.", "The remaining notes are on the crystal's structure and ground state.", "Few compounds of Pa have been made, so a missing competing phase is likelier than usual.", "A partly filled 5f shell has several states in r²SCAN, and a calculation can end in one that is up to 0.1 eV per atom above the lowest, with another gap and another ranking of the magnetic orders.", "r²SCAN puts the filled 5f levels of protactinium too high and the empty ones too low, so the real gap may be much wider than r²SCAN's, as it was by 1.5 to 2 eV in our tests of three dioxides.", "r²SCAN+rVV10 can choose the wrong magnetic order, or give one to a crystal that really has none."], "caution": "The crystal's structure or ground state is in some doubt; see the notes after the results.", "values": {"band_gap_eV": 3.38, "gap_type": "direct", "valence_top_at": "M", "conduction_bottom_at": "M", "least_direct_gap_eV": 3.38, "band_gap_with_spin_orbit_eV": null}, "structure": {"cell": {"a": 7.775, "c": 11.642}, "sites": [["Tl", "2b", 0, 0, 0], ["In", "2c", "1/3", "2/3", 0.25], ["Pa", "2d", "2/3", "1/3", 0.25], ["Cl", "12i", 0.0477, 0.3852, 0.6234]], "relaxed_in": "r²SCAN+rVV10", "starting_structure": "a calculated one from the Alexandria database"}, "ground_state": {"method": "r²SCAN+rVV10", "program": "dft", "energy_above_hull_meV_per_atom": 36, "band_gap_eV": 1.3, "band_gap_with_spin_orbit_eV": 1.0, "magnetic_order": "ferromagnetic", "kind_of_order_is_decided_in_this_method": false}, "notes_on_the_results": {"notes": ["Both edges belong to the majority spin.", "The valence bands are as high at Γ, to within 0.01 eV.", "HSE06 with spin–orbit coupling isn't set up here for magnets. The change that the coupling makes in r²SCAN+rVV10 would leave a gap of 3.08 eV, but what it does to this partly filled shell there needn't hold in HSE06.", "The remaining notes are on the crystal's structure and ground state.", "The ground state's moments on protactinium are the spins alone, without the orbital moments that spin–orbit coupling brings. The real moments on protactinium, and their order, may be quite different, or they may vanish.", "The magnetic order is undecided, since the lowest states are too close to rank with confidence. The spins lie 7.4 Å or more apart and hardly couple, so they would be paramagnetic at all but the lowest temperatures."]}, "run_times": {"this_property": ["HSE06 single point with band energies, 2 runs (18 atoms, 18 k-points, spin-polarised): 3.2 min (bands at 1 k-point) and 6.0 min (bands at 2 k-points) on 16 vCPUs (Intel Xeon).", "HSE06 single point with band energies (18 atoms, 18 k-points, bands at 2 k-points, spin-polarised): 2.4 min on 32 vCPUs (AMD EPYC).", "PBEsol+U single point, 2 runs (18 atoms, 2×2×2 k-mesh, spin-polarised): 24 to 28 s each on 4 vCPUs (Intel Xeon).", "PBEsol+U search for the lowest filling of the orbitals (18 atoms, 2×2×2 k-mesh, spin-polarised, light settings): 13 s on 4 vCPUs (Intel Xeon).", "Together these used 3.8 vCPU-hours."]}}